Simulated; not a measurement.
{"formula": "RaNiH6", "space_group": "R-3m", "property": "refractive index and optical absorption", "method": {"name": "r²SCAN by independent particles, moved to HSE06's gap, without excitons, local fields, phonons or spin–orbit coupling", "program": "dft", "known_error": "In our tests on 54 crystals with direct gaps over 1.2 eV, it missed the refractive index measured below the gap by 3% on average, while Abbe numbers were about a quarter too high, and absorption near the edge was often only half the measured."}, "notes": ["The onsets share the error of HSE06's gap. In our tests on eight compounds of Cr, Fe, Co or Ni without moments, HSE06's gap was always wider than the measured one, by 0.5 to 2.3 eV, about as much as it lay above plain r²SCAN's.", "Coordinates of k are in the reciprocal axes of the conventional cell.", "The remaining notes are on the crystal's structure and ground state.", "Nearly all the compounds of Ra from which the hull is built are copies of like elements' compounds, so a missing competing phase is likelier than usual.", "The gap in r²SCAN is typically 20 to 30% too narrow, by our tests."], "caution": "Some of these results are doubtful; see the notes after them.", "structure": {"cell": {"a": 5.12, "c": 12.548}, "sites": [["Ra", "3a", 0, 0, 0], ["Ni", "3b", 0, 0, 0.5], ["H", "18h", 0.1392, 0.8608, 0.4337]], "relaxed_in": "r²SCAN", "starting_structure": "a guess, made by putting other elements into another crystal's structure, with its cell estimated from like compounds, by learned potentials and a fit to DFT's volumes"}, "values": {"refractive_index_at_long_wavelengths": 2.03, "electronic_permittivity": 4.13, "refractive_index_at_589_nm": 2.12, "refractive_index_at_589_nm_by_polarisation": {"across c": 2.12, "along c": 2.14}, "birefringence_at_long_wavelengths": 0.011, "birefringence_at_589_nm": 0.015, "abbe_number": 14, "onset_of_direct_absorption_at_1_per_μm_eV": 3.6, "onset_above_band_gap_eV": 0.17, "onset_of_direct_absorption_at_10_per_μm_eV": 3.76, "direct_absorption_at_589_nm_per_μm": 0, "efficiency_of_an_ideal_solar_cell_0.5_μm_thick_by_direct_absorption_percent": 0.8}, "ground_state": {"method": "r²SCAN", "program": "dft", "energy_above_hull_meV_per_atom": 0, "magnetic_order": "none"}, "notes_on_the_results": {"notes": ["Every transition is moved up by 0.61 eV, which makes the least direct gap 3.60 eV, as in HSE06. The band gap in HSE06 is 3.43 eV, and without phonons nothing is absorbed between the two.", "The transition across r²SCAN's least direct gap, at the zone-boundary point k = (0, 0.5, 1), is allowed: its Kane energy 2|p|²/m is 2.57 eV, as a mean over polarisations (2.2 across c and 3.4 along c).", "Up to 11 eV, the mean ε₂, smoothed by 0.1 eV, has peaks of 4.8 at 5.1 eV and 4.9 at 9.0 eV.", "Spin–orbit coupling, which is left out, narrows the least direct gap by 0.06 eV, and may move the onsets by as much."]}, "run_times": {"this_property": ["HSE06 single point with band energies (8 atoms, 98 k-points, bands at 1 k-point): 7 s on 16 vCPUs (AMD EPYC).", "r²SCAN single point with independent-particle optics, 2 runs (8 atoms, 6×6×6 k-mesh): 10 s (1 k-point for the optics, 23 empty bands) and 5.0 min (33 empty bands, k·p interpolation between the k-points) on 4 vCPUs.", "Together these used 22 vCPU-minutes."]}}